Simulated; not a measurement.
{"formula": "Li3UN3", "space_group": "Pm-3m", "property": "effective masses", "method": {"name": "r²SCAN without spin–orbit coupling or phonons, as the bare bands' conductivity masses, averaged over each edge's carriers at 300 K", "program": "The DFT code and BoltzTraP2 26.3.1", "known_error": "We have no test on f bands, whose masses depend strongly on the functional."}, "notes": ["The distance to the next band is the least at one k-point, among the states within 0.1 eV of the edge.", "In reality an actinide's 5f bands are much changed by spin–orbit coupling and by correlation, which are left out, so the figures for any edge that is made of them are only a rough guide.", "The remaining notes are on the crystal's structure and ground state.", "In our tests against measurement, r²SCAN bound U₂N₃ too strongly, by 0.12 to 0.15 eV per atom, though it had UN's formation energy right.", "The ground state's two gaps alone don't show whether spin–orbit coupling has inverted the bands.", "With spin–orbit coupling a gap in r²SCAN is usually too narrow, unless the bands are inverted, so it needn't be nearer the real one than the gap without."], "caution": "Some of these results are doubtful; see the notes after them.", "structure": {"cell": {"a": 4.359}, "sites": [["Li", "3c", 0, 0.5, 0.5], ["U", "1a", 0, 0, 0], ["N", "3d", 0.5, 0, 0]], "relaxed_in": "r²SCAN", "starting_structure": "a calculated one from the Open Quantum Materials Database"}, "values": {"electron_mass_mₑ": 0.7, "electron_density_of_states_mass_mₑ": 0.69, "effective_density_of_conduction_states_at_300_K_per_cm3": 1.4e+19, "conduction_bottom_at": "R", "distance_to_the_next_conduction_band_eV": 1.25, "hole_mass_mₑ": 0.48, "hole_density_of_states_mass_mₑ": 2.9, "effective_density_of_valence_states_at_300_K_per_cm3": 1.2e+20, "valence_top_at": "R", "distance_to_the_next_valence_band_eV": 0.0}, "ground_state": {"method": "r²SCAN", "program": "dft", "energy_above_hull_meV_per_atom": 0, "magnetic_order": "none"}, "notes_on_the_results": {"notes": ["Three bands meet at the valence top, to within 5 meV.", "The gap of these bands, 0.31 eV, is well under HSE06's with spin–orbit coupling, 1.00, so their edges may be other states than the real ones, or have other shapes.", "The remaining notes are on the crystal's structure and ground state.", "In r²SCAN, a gap as narrow as this crystal's is often half the real one, or less."]}, "run_times": {"this_property": ["r²SCAN single point with band energies, 7 runs (7 atoms, 256 k-points): from 4 s (bands at 1 k-point) to 8 s (bands at 183 k-points) on 4 vCPUs (AMD EPYC), summing to 43 s.", "BoltzTraP2, band interpolation and Boltzmann transport (7 atoms, 4 bands, 582 irreducible k-points): 33 s on 4 vCPUs (AMD EPYC).", "Together these used 5.1 vCPU-minutes."]}}